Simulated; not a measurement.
{"formula": "Sc3AuGa2", "space_group": "P4/mmm", "property": "plasma frequency and Fermi velocity", "method": {"name": "r²SCAN", "program": "The DFT code and BoltzTraP2 26.3.1", "known_error": "In our tests on 28 metals, its plasma frequencies missed the measured ones by 13% in the median and were mostly too high, most of all in the magnets Fe and FeSn, at 1.7 and 2.6 times the measured."}, "notes": ["BoltzTraP2 interpolated the bands from 1125 irreducible k-points. The sums over the Fermi surface are at 300 K, without spin–orbit coupling. The plasma frequency is Drude's, unscreened. All electrons are taken to have one mean free path λ, which isn't calculated. Correlations that make electrons heavier are left out."], "structure": {"cell": {"a": 3.389, "c": 9.904}, "sites": [["Sc", "1a", 0, 0, 0], ["Sc", "2g", 0, 0, 0.3314], ["Au", "1d", 0.5, 0.5, 0.5], ["Ga", "2h", 0.5, 0.5, 0.1643]], "relaxed_in": "r²SCAN", "starting_structure": "a calculated one from the Alexandria database"}, "values": {"plasma_frequency_eV": 3.43, "rms_fermi_velocity_1e5_m_per_s": 4.03, "resistivity_times_mean_free_path_1e-16_ohm_m2": 18.4, "lowest_plasma_frequency_eV": 2.74, "highest_plasma_frequency_eV": 3.73, "resistivity_times_mean_free_path_along_best_axis_1e-16_ohm_m2": 15.5, "resistivity_times_mean_free_path_along_worst_axis_1e-16_ohm_m2": 29.2}, "ground_state": {"method": "r²SCAN", "program": "dft", "energy_above_hull_meV_per_atom": 36, "magnetic_order": "none"}, "notes_on_the_results": {"notes": ["The plasma frequency is 3.73 eV in the ab plane and 2.74 along c, with a root mean square of 3.43. On their own k-mesh, these sums have 0.52 states per eV and atom at the Fermi level.", "The resistivity times λ is 15.5 × 10⁻¹⁶ Ω m² in the ab plane and 29.2 along c, with a harmonic mean of 18.4."]}, "run_times": {"this_property": ["r²SCAN single point with band energies, 2 runs (6 atoms, 384 k-points): 12 s (bands at 72 k-points) and 14 s (bands at 180 k-points) on 4 vCPUs (AMD EPYC).", "r²SCAN single point with band energies, 5 runs (6 atoms, 384 k-points): from 7 s (bands at 320 k-points) to 12 s (bands at 1,125 k-points) on 16 vCPUs (AMD EPYC), summing to 43 s.", "BoltzTraP2, band interpolation and Boltzmann transport, 4 runs (6 atoms, 6 bands): from 7 s (72 irreducible k-points) to 15 s (1,125 irreducible k-points) on 4 vCPUs (AMD EPYC), summing to 37 s.", "Together these used 16 vCPU-minutes."]}}